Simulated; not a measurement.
{"formula": "K2LiInBi2", "space_group": "Ibam", "property": "relaxed structure and formation energy", "method": {"name": "r²SCAN+rVV10", "program": "dft"}, "notes": ["A learned potential took the relaxation's first steps, and DFT finished it. No distortion of lower symmetry was looked for, except any that an order of spins or orbitals brings, so the crystal may be unstable against one.", "The hull is built from a list of measured and predicted phases of these elements, in the same method. Most of those were relaxed by a learned potential and then loosely by DFT, which in a few left the potential's cell as it was.", "Without spin–orbit coupling, which lowers free atoms of Tl, Pb, Bi and Po, the cohesive energy is too high.", "The formation energy is relative to bcc K, bcc Li, fcc In and rhombohedral Bi.", "Our list of phases has no other structure of this formula, so none was compared.", "Without spin–orbit coupling, the gap in r²SCAN+rVV10 of a compound of Pb, Bi or Po can be far wider than the real one, as it is in PbTe and Bi₂Te₃.", "With spin–orbit coupling a gap in r²SCAN+rVV10 is usually too narrow, so it needn't be nearer the real one than the gap without."], "caution": "Some of these results are doubtful; see the notes after them.", "values": {"formation_energy_eV_per_atom": -0.546, "energy_above_hull_meV_per_atom": 0, "cohesive_energy_eV_per_atom": 2.41, "band_gap_eV": 0.43, "gap_is_direct": false, "least_direct_gap_eV": 0.45, "density_g_per_cm3": 5.17, "volume_Å3_per_atom": 33.06, "magnetic_order": "none", "formation_energy_with_spin_orbit_eV_per_atom": -0.537, "band_gap_with_spin_orbit_eV": 0.0, "states_at_fermi_level_with_spin_orbit_per_eV_per_atom": null, "dimensions_of_bonding": 3, "is_polar": false, "nearest_neighbours_Å": {"In–Bi": 2.99, "Li–Bi": 3.01, "K–Bi": 3.6}, "neighbours": {"K": "5 Bi (2 at 3.60, 2 at 3.68 and 1 at 3.70 Å), 2 Li at 3.70 Å, 2 In at 3.72 Å and 4 K (2 at 4.33 and 2 at 4.40 Å)", "Li": "4 Bi at 3.01 Å, 2 In at 3.44 Å, 2 Li at 3.52 Å and 4 K at 3.70 Å", "In": "4 Bi at 2.99 Å, 2 Li at 3.44 Å, 2 In at 3.52 Å and 4 K at 3.72 Å", "Bi": "2 In at 2.99 Å, 2 Li at 3.01 Å and 5 K (2 at 3.60, 2 at 3.68 and 1 at 3.70 Å)"}, "lowest_mixture_of_other_formulas": [{"formula": "K11In6Bi9", "space_group": "P-1", "share_of_atoms": 0.722, "formation_energy_eV_per_atom": -0.475, "structure_is_from": "the Materials Project"}, {"formula": "Li3Bi", "space_group": "Fm-3m", "share_of_atoms": 0.222, "formation_energy_eV_per_atom": -0.62, "structure_is_from": "the Materials Project"}, {"formula": "KBi", "space_group": "P2_1/c", "share_of_atoms": 0.056, "formation_energy_eV_per_atom": -0.477, "structure_is_from": "the Materials Project"}], "energy_above_that_mixture_meV_per_atom": -38}, "structure": {"cell": {"a": 6.879, "b": 16.38, "c": 7.041}, "sites": [["K", "8j", 0.2469, 0.1695, 0], ["Li", "4a", 0, 0, 0.25], ["In", "4b", 0.5, 0, 0.25], ["Bi", "8j", 0.2468, 0.3954, 0]], "relaxed_in": "r²SCAN+rVV10", "before_relaxation": {"source": "a calculated one from the Alexandria database", "space_group": "Ibam", "cell": {"a": 6.948, "b": 16.767, "c": 7.157}, "sites": [["K", "8j", 0.249, 0.1697, 0], ["Li", "4a", 0, 0, 0.25], ["In", "4b", 0.5, 0, 0.25], ["Bi", "8j", 0.2481, 0.396, 0]]}}, "notes_on_the_results": {"notes": ["The values with spin–orbit coupling rest on a further run, with no atom moved. All the others leave it out. Its states at the Fermi level have no value with spin–orbit coupling, since the mesh of k-points doesn't resolve so few.", "With a gap as narrow as this crystal's, r²SCAN+rVV10 can put the wrong valley lowest, as it does in Ge.", "The relaxed crystal is itself among the listed phases, one from Alexandria.", "No moments survive from a start with parallel spins.", "The band gap is indirect, from Γ to the zone-boundary point k = (0, 1, 0). The least direct gap lies at the zone-boundary point k = (0, 1, 0). Here k is in the reciprocal axes of the conventional cell.", "With spin–orbit coupling it has no gap, as the valence and conduction bands overlap by at least 0.03 eV."], "on_the_method": {"known_error": "On compounds with a large volume per atom in our tests, it missed measured formation enthalpies by 0.06 eV per atom and volumes by 1.7% on average. Its competing phases and elements may have used any of our builds. Put on one zero, their energies agreed within 0.13 meV per atom in nine of ten, but about one magnetic run in fifty ended in another state."}}, "run_times": {"relaxation_and_ground_state": ["The learned potential PET-MAD, first guess at the structure, which DFT may not use (12 atoms): 10 s on 4 vCPUs (AMD EPYC).", "r²SCAN+rVV10 single point, 3 runs (12 atoms): from 10 s (120 k-points) to 27 s (32 k-points, spin-polarised) on 4 vCPUs, summing to 55 s.", "r²SCAN+rVV10 relaxation (12 atoms, 48 k-points, 5 steps): 6 s on 16 vCPUs (AMD EPYC).", "r²SCAN+rVV10 single point with band energies (12 atoms, 64 k-points, bands at 59 k-points): 14 s on 16 vCPUs (Intel Xeon).", "r²SCAN+rVV10 single point with band energies, 2 runs (12 atoms, 64 k-points): 24 s (bands at 8 k-points) and 26 s (bands at 7 k-points) on 4 vCPUs (Intel Xeon).", "r²SCAN+rVV10+SOC single point with band energies (12 atoms, 32 k-points, bands at 9 k-points): 7 s on 16 vCPUs (AMD EPYC).", "r²SCAN+rVV10+SOC single point with density of states (12 atoms, 48 k-points, 384-point k-mesh for the density of states): 37 s on 16 vCPUs (Intel Xeon).", "Together these used 25 vCPU-minutes."]}}